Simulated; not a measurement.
{"formula": "Li2CaTa2O7", "space_group": "Cmcm", "property": "Seebeck coefficient against doping and temperature", "of": {"carriers": "electrons"}, "method": {"name": "Boltzmann equation at a constant relaxation time, on HSE06's bands with spin–orbit coupling, as our own script fitted them to its levels and r²SCAN's", "program": "The DFT code and BoltzTraP2 26.3.1", "known_error": "In our only tests with gaps over 1 eV in r²SCAN, on three oxides and TiCoSb, whose gaps reach 2.2 eV, it fell short of all 14 measured coefficients, typically by a third. Our checks add no k-points between the lines that a note describes, so a value can occasionally be off by several times what they show, above all where many bands cross near an edge, as in a supercell."}, "notes": ["Each mass is that of one parabolic band with as many electrons and the same conductivity or Seebeck coefficient.", "While one sign of carrier conducts, the coefficient depends on how the relaxation time changes with energy, and not on its length. The second set of values has scattering in proportion to the density of states, which in doped crystals missed measurements by more, nearly always falling short, and sometimes had the wrong sign.", "The highest power factor is sought among the dopings of 10¹⁷ to 10²¹ per cm³ that give the coefficient the carriers' own sign, and leave the Fermi level within 0.5 eV of the gap.", "Doping only moves the Fermi level in the static crystal's bands, which is crude at 10²¹ per cm³. Phonon drag and polarons are left out, and whether the crystal can be so doped or so heated isn't calculated.", "The remaining notes are on the crystal's structure and ground state.", "A real form can lie above another if it is made at high pressure or temperature. DFT can also misrank two forms, as r²SCAN puts rutile above anatase, and hcp Co above bcc.", "In a wide-gap oxide of Ti, V, Nb, Ta, Mo or W, the gap in r²SCAN is typically 0 to 15% below the measured edge of absorption, by our tests."], "caution": "Some of these results are doubtful; see the notes after them.", "values": {"net_doping_per_cm3": [1e+18, 1e+19, 1e+20, 1e+21], "seebeck_coefficient_microvolt_per_K": {"300 K": [-510, -313, -133, -24], "600 K": [-594, -396, -205, -48], "900 K": [-639, -441, -245, -70]}, "seebeck_coefficient_with_scattering_by_density_of_states_microvolt_per_K": {"300 K": [-484, -285, -93, -21], "600 K": [-558, -361, -172, -42], "900 K": [-609, -411, -220, -61]}, "seebeck_coefficient_by_axis_microvolt_per_K": {"a": {"300 K": [null, null, null, null], "600 K": [null, null, null, null], "900 K": [null, null, null, null]}, "b": {"300 K": [-510, -313, -134, -24], "600 K": [-595, -397, -206, -48], "900 K": [-640, -441, -246, -70]}, "c": {"300 K": [-510, -312, -132, -24], "600 K": [-594, -396, -204, -48], "900 K": [-638, -440, -245, -69]}}, "conductivity_over_relaxation_time_1e18_per_ohm_m_s": {"300 K": [0.052, 0.52, 5.2, 47], "600 K": [0.051, 0.51, 5.1, 46], "900 K": [0.05, 0.5, 5.0, 46]}, "conductivity_over_relaxation_time_by_axis_1e18_per_ohm_m_s": {"a": {"300 K": [null, null, null, null], "600 K": [null, null, null, null], "900 K": [null, null, null, null]}, "b": {"300 K": [0.071, 0.71, 7.0, 64], "600 K": [0.07, 0.7, 6.9, 64], "900 K": [0.068, 0.68, 6.8, 63]}, "c": {"300 K": [0.086, 0.86, 8.5, 76], "600 K": [0.084, 0.84, 8.3, 75], "900 K": [0.082, 0.81, 8.1, 74]}}, "fermi_level_above_the_conduction_band_bottom_eV": {"300 K": [-0.1, -0.04, 0.05, 0.33], "600 K": [-0.24, -0.12, 0.02, 0.33], "900 K": [-0.4, -0.22, -0.03, 0.32]}, "conductivity_mass_in_electron_masses": {"300 K": [0.54, 0.54, 0.55, 0.6], "600 K": [0.55, 0.55, 0.56, 0.61], "900 K": [0.56, 0.56, 0.57, 0.62]}, "seebeck_mass_in_electron_masses": {"300 K": [1.1, 1.1, 1.1, 0.8], "600 K": [1.1, 1.1, 1.1, 0.8], "900 K": [1.0, 1.0, 1.0, 0.8]}, "highest_power_factor_over_relaxation_time_1e10_W_per_m_K2_s": {"300 K": 9.2, "600 K": 23, "900 K": 36}, "doping_at_that_power_factor_per_cm3": {"300 K": 1e+20, "600 K": 2e+20, "900 K": 3e+20}, "seebeck_coefficient_at_that_power_factor_microvolt_per_K": {"300 K": -113, "600 K": -152, "900 K": -161}, "gap_of_these_bands_eV": 4.13}, "structure": {"cell": {"a": 18.077, "b": 5.511, "c": 5.529}, "sites": [["Li", "8e", 0.237, 0, 0], ["Ca", "4c", 0, 0.2499, 0.25], ["Ta", "8g", 0.1127, 0.7461, 0.25], ["O", "4c", 0, 0.8312, 0.25], ["O", "8e", 0.1198, 0, 0], ["O", "8e", 0.4158, 0, 0], ["O", "8g", 0.2147, 0.6961, 0.25]], "relaxed_in": "r²SCAN", "starting_structure": "a calculated one from the Materials Project"}, "ground_state": {"method": "r²SCAN", "program": "dft", "energy_above_hull_meV_per_atom": 6, "magnetic_order": "none"}, "notes_on_the_results": {"notes": ["The bands are r²SCAN's, corrected by a fit to HSE06's own levels at 36 k-points. Near the edges the fit misses a point that is left out of it by about 3 meV, on average.", "The bands have a gap of 4.13 eV, against a gap of 3.12 eV in r²SCAN with spin–orbit coupling.", "Within 0.3 eV of their bottom, the conduction bands have minima at the zone-boundary point k = (1, 0, 0) (one valley) and at Γ (one valley, 0.08 eV higher). Here k is in the reciprocal axes of the conventional cell. Valleys with a barrier of under 15 meV between them count as one. Where two bands cross, the interpolation can make the crossing look like a valley.", "The sums count the calculated bands' states within 1.2 eV of the band edges, with BoltzTraP2's limit on the Fermi function's argument (fd._FD_XMAX) set to 60. For the second set, our script finds the mean squared velocity at each energy in bins of 0.005 meV, on up to eight randomly shifted k-meshes.", "BoltzTraP2 interpolated the bands from 260 k-points that symmetry leaves distinct, and misses further points near the edges by about 1 meV. The crystal's lattice planes lie up to 9.0 Å apart, so each k-point near a band edge was put on a line of 12 across the zone, at right angles to those planes. As a check, the sums were repeated with lines of half as many, and with a Fourier series that is smoother from one line to the next, each time with other random shifts. That changes the given tables of Seebeck coefficients and conductivities by 4% or less, with a coefficient's size taken as at least 86 μV/K and at most 500. The values along an axis are null wherever it conducts under 2% as well as the best, since the fit's errors of a few meV can exceed the bands' own dispersion along it.", "The values without an axis are for grains of all orientations side by side. It can conduct under 5% as well along a as it does at best, so the coefficient there is of little use.", "The remaining notes are on the crystal's structure and ground state.", "The crystal lies 6 meV per atom above another structure of this formula, one from the Materials Project in space group Pnma."]}, "run_times": {"this_property": ["r²SCAN+SOC single point with band energies, 4 runs (24 atoms, 36 k-points): from 8 s (bands at 6 k-points) to 87 s (bands at 64 k-points) on 16 vCPUs, summing to 3.1 min.", "Gaussian-process model of a hybrid's correction to the bands, 3 runs: 2 s each on 4 vCPUs (AMD EPYC), summing to 6 s.", "HSE06+SOC single point with band energies, 3 runs (24 atoms, 15 k-points, light settings): from 56 s (bands at 12 k-points) to 62 s (bands at 9 k-points) on 16 vCPUs (AMD EPYC), summing to 2.9 min.", "r²SCAN+SOC single point with band energies, 2 runs (24 atoms, 36 k-points): 2.0 min (bands at 61 k-points) and 2.6 min (bands at 62 k-points) on 16 vCPUs (Intel Xeon).", "BoltzTraP2, band interpolation and Boltzmann transport, 3 runs (24 atoms, 17 bands): from 20 s (177 irreducible k-points) to 32 s (260 irreducible k-points) on 4 vCPUs (AMD EPYC), summing to 76 s.", "BoltzTraP2, band interpolation and search for valleys (24 atoms, 17 bands, 143 irreducible k-points): 4 s on 4 vCPUs (AMD EPYC).", "Together these used 2.9 vCPU-hours."]}}